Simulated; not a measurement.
{"formula": "Rb2Pb2Ge2O7", "space_group": "P-3m1", "property": "band gap under pressure", "method": {"name": "r²SCAN, from cells of slightly less and more volume with the shape and atoms relaxed, at 0 K", "program": "dft", "known_error": "In our tests of r²SCAN on nine mostly stiff crystals without moments, the gap's dE/d ln V was on average 1.0 eV from the measured one and its dE/dP 7 meV per GPa, though a soft crystal's error per GPa can be many times that."}, "notes": ["The slopes leave out spin–orbit coupling, which can change them.", "The remaining notes are on the crystal's structure and ground state.", "The gap in r²SCAN is typically 20 to 30% too narrow, by our tests."], "caution": "Some of these results are doubtful; see the notes after them.", "values": {"gap_slope_with_pressure_meV_per_GPa": -32.3, "gap_slope_with_log_volume_eV": 1.25, "least_direct_gap_slope_with_log_volume_eV": 0.52, "hydrostatic_bulk_modulus_GPa": 38.9}, "structure": {"cell": {"a": 5.859, "c": 8.13}, "sites": [["Rb", "2d", "1/3", "2/3", 0.4134], ["Pb", "2d", "1/3", "2/3", 0.8822], ["Ge", "2c", 0, 0, 0.2188], ["O", "1a", 0, 0, 0], ["O", "6i", 0.1634, 0.8366, 0.7143]], "relaxed_in": "r²SCAN", "starting_structure": "a calculated one, made by putting other elements into a structure from the Materials Project or the Crystallography Open Database and relaxing it with the learned potential PET-OMat"}, "ground_state": {"method": "r²SCAN", "program": "dft", "energy_above_hull_meV_per_atom": 0, "band_gap_eV": 3.67, "band_gap_with_spin_orbit_eV": 3.59, "magnetic_order": "none"}, "notes_on_the_results": {"notes": ["With 2% less and more volume (steps of 0.02 in ln V), and the shape and atoms relaxed, the pressure changes by +0.81 and −0.74 GPa, which is a bulk modulus of 38.9 GPa. Each 1% of volume changes a by 0.22% and c by 0.57%.", "The r²SCAN gap changes by −26 meV when squeezed and by +24 meV when stretched, so dE/d ln V is 1.25 eV and dE/dP is −32.3 meV per GPa.", "The least direct gap changes by −11 meV when squeezed and by +10 meV when stretched, so its dE/d ln V is 0.52 eV and its dE/dP is −13.5 meV per GPa.", "A slope of under 1 eV in the volume is within the method's error, so even its sign is unsure."]}, "run_times": {"this_property": ["r²SCAN relaxation in a fixed cell, 5 runs (13 atoms, 240 k-points): from 8 s (1 step) to 34 s (5 steps) on 16 vCPUs (Intel Xeon), summing to 80 s.", "r²SCAN single point with band energies, 3 runs (13 atoms, 48 k-points, bands at 39 k-points): 18 to 21 s each on 4 vCPUs (Intel Xeon), summing to 58 s.", "Together these used 25 vCPU-minutes."]}}